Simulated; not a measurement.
{"formula": "LaCu7O12", "space_group": "Im-3", "property": "orbital make-up of the electronic states", "method": {"name": "r²SCAN, with Löwdin's projections of the states", "program": "our DFT code", "known_error": "In our tests on 61 crystals, our DFT code and VASP agreed within 0.05 eV on a centre and 1 point on a share nine times in ten, but another choice of orbitals often changes a share by 10 to 60% of itself, and typically moves a centre by 0.1 eV, or by 0.3 for an early metal's d and 0.7 for a metal's p."}, "notes": ["Our DFT code projects the states on free atoms' orbitals, made orthogonal by Löwdin's method, and our own script averages over energy, so counts and shares are approximate.", "A shell's centre is the mean energy of the middle 80% of its filled states, over all its element's atoms, and its marks are the means around their 10% and 90% points. Its count includes its share of the bonds, so a formally empty shell has one too.", "What a shell has below the lowest energy that is counted, as in the 2s bands of N, O and F, is left out, so its count can be short.", "Energies are from the valence-band top, and states are counted down to −12 eV. A shell may have gaps between its marks, so its centre is a mean and needn't be a level. Weight in a distant band can pull a mark far out, and the centre too.", "The shares of the highest filled and the lowest empty state are means over any states that are degenerate with them. Those within 0.3 eV can differ, since a flatter band nearby can outweigh that state.", "The rest of the states lies in shells that aren't named, such as most elements' outer s, or in no orbital, as between the atoms. Most metals' empty p shells aren't projected on, so their neighbours' counts and shares take in part of that weight.", "The d shell of La is wide enough to take in part of the neighbours' states, so its weight in the filled states can be too high.", "The f shell of La is empty in the free atom, so its count is mixed in from other states, and its weight in the filled states depends much on the projection.", "The remaining notes are on the crystal's structure and ground state.", "r²SCAN can choose the wrong magnetic order, or give one to a crystal that really has none."], "caution": "The crystal's structure or ground state is in some doubt; see the notes after the results.", "structure": {"cell": {"a": 7.291}, "sites": [["La", "2a", 0, 0, 0], ["Cu", "6b", 0, 0.5, 0.5], ["Cu", "8c", 0.25, 0.25, 0.25], ["O", "24g", 0, 0.1723, 0.3132]], "relaxed_in": "r²SCAN", "starting_structure": "a calculated one from the Alexandria database"}, "values": {"filled_shells": {"La 5d": {"electrons_per_atom": 1.1, "centre_eV": -3.42, "lower_mark_eV": -6.2, "upper_mark_eV": -0.9}, "La 4f": {"electrons_per_atom": 0.2, "centre_eV": -2.2, "lower_mark_eV": -5.6, "upper_mark_eV": -0.6}, "Cu 3d": {"electrons_per_atom": 9.0, "centre_eV": -3.35, "lower_mark_eV": -5.7, "upper_mark_eV": -1.3}, "O 2p": {"electrons_per_atom": 4.9, "centre_eV": -3.18, "lower_mark_eV": -6.0, "upper_mark_eV": -0.6}}, "shares_within_0.3_eV_of_the_valence_band_top_percent": {"O 2p": 69, "Cu 3d": 27, "the rest": 3}, "shares_within_0.3_eV_of_the_conduction_band_bottom_percent": {"Cu 3d": 47, "O 2p": 45, "La 5d": 1, "the rest": 7}, "shares_of_the_highest_filled_state_percent": {"O 2p": 70, "Cu 3d": 27, "the rest": 3}, "shares_of_the_lowest_empty_state_percent": {"Cu 3d": 51, "O 2p": 41, "La 5d": 1, "the rest": 8}}, "ground_state": {"method": "r²SCAN", "program": "our DFT code", "energy_above_hull_meV_per_atom": 4, "magnetic_order": "antiferromagnetic"}, "notes_on_the_results": {"notes": ["The remaining notes are on the crystal's structure and ground state.", "Without a U, the gap in r²SCAN of a compound with moments on an open d shell can be several times too narrow."]}, "run_times": {"this_property": ["Our DFT code, r²SCAN single point with density of states (40 atoms, 4×4×4 k-mesh, 8×8×8 k-mesh for the density of states, spin-polarised): 55 s on 16 vCPUs (AMD EPYC)."]}}